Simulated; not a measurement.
{"formula": "Zr4SnTe5", "space_group": "C2/m", "property": "Bader charges", "method": {"name": "r²SCAN+rVV10, with Bader's analysis of the density", "program": "our DFT code", "known_error": "In our tests on over 100 crystals, our DFT code's and VASP's mean charges of an element differed by 0.01 e in the median, and by about 0.3 e at most, in perchlorates, where our DFT code's match a calculation with all the electrons."}, "notes": ["Sites are numbered by element in the order of the structure's list, and are given only where an element's atoms differ by 0.05 e or more.", "A Bader charge is not an oxidation state: in a salt it's usually smaller, and in an alloy it also counts how the atoms share the space.", "Our own script averages the atoms' charges, and gives any maximum of the density on a bond between two like atoms of a non-metal or metalloid to those atoms.", "Electrons between the atoms, as in an electride, count as an atom's unless the density has a maximum there.", "The values leave out spin–orbit coupling."], "values": {"mean_charges_e": {"Zr": 1.61, "Sn": -1.53, "Te": -0.99}, "charges_of_unlike_sites_e": {"Zr1": 1.65, "Zr2": 1.58, "Te1": -1.03, "Te2": -1.05, "Te3": -0.9}, "mean_basin_volumes_Å3": {"Zr": 15.7, "Sn": 32.0, "Te": 38.5}}, "structure": {"cell": {"a": 17.654, "b": 4.024, "c": 8.269, "beta": 101.68}, "sites": [["Zr", "4i", 0.1663, 0, 0.076], ["Zr", "4i", 0.497, 0, 0.7549], ["Sn", "2a", 0, 0, 0], ["Te", "2c", 0, 0, 0.5], ["Te", "4i", 0.3325, 0, 0.1856], ["Te", "4i", 0.3315, 0, 0.668]], "relaxed_in": "r²SCAN+rVV10", "starting_structure": "a calculated one from the Alexandria database"}, "ground_state": {"method": "r²SCAN+rVV10", "program": "our DFT code", "energy_above_hull_meV_per_atom": 99, "magnetic_order": "none"}, "run_times": {"this_property": ["Our DFT code, r²SCAN+rVV10 single point with Bader charges (10 atoms, 288 k-points): 21 s on 16 vCPUs (Intel Xeon)."]}}